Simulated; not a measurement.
{"formula": "Zr2CoPdCu2In2", "space_group": "P-4m2", "property": "magnetic ground state among collinear orders", "method": {"name": "r²SCAN", "program": "dft", "known_error": "On metals of V to Ni other than oxides and halides in our tests, it told rightly whether a magnet has a net moment or is an antiferromagnet in 82 of 96, made strong magnets' net moments 14% too large on average, and gave moments to 13 of 22 that have no magnetic order. Its competing phases and elements may have used any of our builds. Put on one zero, their energies agreed within 0.13 meV per atom in nine of ten, but about one magnetic run in fifty ended in another state."}, "notes": ["The moments are spins alone, and a site's is that within a sphere whose radius is about 0.4 of its atom's shortest bond.", "r²SCAN puts the magnetic metals Cr, Fe and Co too low in energy beside many of their compounds, so one that has been made can seem unstable, most of all where that element is among its competing phases.", "Plain r²SCAN's moments in the antiferromagnetic metals that we tested were about right where the measured ones are large, but 1 to 2 μB too high where those are about 2 μB or less. Plain r²SCAN also gives moments, small or large, to many metals that have no magnetic order."], "caution": "Some of these results are doubtful; see the notes after them.", "structure": {"cell": {"a": 4.533, "c": 6.467}, "sites": [["Zr", "2g", 0, 0.5, 0.2425], ["Co", "1a", 0, 0, 0], ["Pd", "1c", 0.5, 0.5, 0.5], ["Cu", "1b", 0.5, 0.5, 0], ["Cu", "1d", 0, 0, 0.5], ["In", "2g", 0, 0.5, 0.7559]], "relaxed_in": "r²SCAN", "starting_structure": "a calculated one from the Open Quantum Materials Database"}, "values": {"magnetic_order": "antiferromagnetic", "kind_of_order_is_decided_in_this_method": true, "net_moment_μB_per_formula_unit": 0.0, "site_moments_μB": {"Zr": [0.06, -0.06, 0.0], "Co": [1.66, -1.66]}, "list_of_orders": [{"order": "the ground state's order (spins opposed in half of the Co–Co pairs at 4.54 Å and all at 6.46 Å)", "energy_meV_per_magnetic_atom": -28}, {"order": "spins opposed in half of the Co–Co pairs at 4.54 Å and none at 6.46 Å", "energy_meV_per_magnetic_atom": -23}, {"order": "spins opposed in all of the Co–Co pairs at 4.54 Å and all at 6.46 Å", "energy_meV_per_magnetic_atom": -11.4}, {"order": "spins opposed in all of the Co–Co pairs at 4.54 Å and none at 6.46 Å", "energy_meV_per_magnetic_atom": -0.6}, {"order": "parallel spins", "energy_meV_per_magnetic_atom": 0}]}, "ground_state": {"method": "r²SCAN", "program": "dft", "energy_above_hull_meV_per_atom": 9}, "notes_on_the_results": {"notes": ["By their coarse meshes of k-points, the list's energies can be several meV off.", "Spins are opposed in half of the Co–Co pairs at 4.53 Å and in all at 6.41 Å. The spins form alternating (101) layers, 3.7 Å apart.", "This is the lowest state found from seven collinear starts. The list's distances and energies, per Co, are from rougher runs with fewer k-points, on the structure relaxed from parallel spins. With the two compared states relaxed and with the full k-points, this state lies 40 meV per Co below parallel spins. The list leaves out further states, from +8.0 up."]}}